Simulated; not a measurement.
{"formula": "TaW3Mo8", "space_group": "Cmmm", "property": "electric field gradients and quadrupole couplings", "method": {"name": "r²SCAN", "program": "dft", "known_error": "In our tests on 74 crystals, 83 quadrupole couplings of various elements lay typically 10% from the measured ones, and within 25% four times in five, though small ones can be far off."}, "notes": ["Spin–orbit coupling is left out, which can move the gradients at and beside Ta and W. In our tests it moved some heavy elements' by next to nothing, and Bi's in Bi₂Se₃ by over half."], "caution": "Some of these results are doubtful; see the notes after them.", "structure": {"cell": {"a": 4.475, "b": 9.506, "c": 8.959}, "sites": [["Ta", "2a", 0, 0, 0], ["W", "2d", 0, 0, 0.5], ["W", "4j", 0, 0.3333, 0.5], ["Mo", "4i", 0, 0.3309, 0], ["Mo", "4l", 0, 0.5, 0.2499], ["Mo", "8n", 0, 0.1674, 0.2525]], "relaxed_in": "r²SCAN", "starting_structure": "a calculated one from the Alexandria database"}, "values": {"sites": null}, "ground_state": {"method": "r²SCAN", "program": "dft", "energy_above_hull_meV_per_atom": 11, "magnetic_order": "none"}, "notes_on_the_results": {"notes": ["The gradients are for atoms at rest. Vzz is the tensor's principal value of largest size, in 10²¹ V/m², and η its asymmetry. C_Q is the size of eQVzz/h, for ⁹⁵Mo, which has spin 5/2 and Q = −22 mb (Stone, IAEA, INDC(NDS)-0833, 2021). A site's number counts its element's sites in the structure's order. None is given as a value, since a gradient at Mo didn't settle.", "The gradient at Mo1 didn't settle, since its Vzz of about −0.89 changes by 0.23 on a coarser mesh of k-points.", "At Mo2, Vzz = −1.40 along c and η = 0.38, so ⁹⁵Mo has C_Q = 0.743 MHz and its highest NQR line at 0.217 MHz. A coarser mesh of k-points changes it by 15%.", "The gradient at Mo3 didn't settle, since its Vzz of about −0.77 changes by 0.23 on a coarser mesh of k-points.", "By Löwdin's projections, Mo2's d orbitals hold 5.23 electrons, and dxy + dx²−y² − (dxz + dyz)/2 − dz² is −0.02, with z along the axis of Vzz. These counts move charge from anions to cations, so they compare only between sites with like neighbours, and to about 0.03 electron. A positive imbalance makes Vzz more positive, but uneven p orbitals, which aren't counted, often outweigh it.", "Vzz at other sites: Ta +2.04 (with η = 0.83, so of unsure sign), W1 +3.21, W2 −3.21. Vzz at Ta is unsure, since it changes much with the k-points.", "At another element's site that isn't called unsure, a coarser mesh of k-points may change the gradient by up to a quarter, or by 0.04 × 10²¹ V/m² where it is small.", "The remaining notes are on the crystal's structure and ground state.", "Another structure of this formula, one built by analogy with a form of TaNb₃Mo₈, in space group Immm, lies 9 meV per atom below the crystal."]}, "run_times": {"this_property": ["r²SCAN single point with electric field gradients, 2 runs (12 atoms): 12 s (540 k-points) and 25 s (1,024 k-points) on 16 vCPUs (Intel Xeon).", "r²SCAN single point (12 atoms, 540 k-points): 25 s on 16 vCPUs (Intel Xeon).", "Together these used 17 vCPU-minutes."]}}